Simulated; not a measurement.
{"formula": "AgIrTeO6", "space_group": "P-31c", "property": "lattice thermal conductivity", "of": {"temperature_K": 600}, "method": {"name": "the phonons' Boltzmann equation with three-phonon, four-phonon and isotope scattering but none by electrons or spins, and wave-like tunnelling between branches, on forces from r²SCAN", "program": "The DFT code, phono3py 4.13 and FourPhonon 1.3, with our own scripts for the force constants", "known_error": "In our test of r²SCAN near 300 K on 7 crystals with such strongly damped phonons, it was typically a factor of 1.4 from the measured value, and mostly too low. None of those was a metal or a magnet, or held hydrogen."}, "notes": ["The crystal is taken as perfectly ordered, and any mixing of its elements on one kind of site, as in a solid solution, would usually lower the conductivity, and greatly if their masses differ widely.", "The conductivity is a mean over directions, for the perfect lattice as it is at 0 K, whether or not that survives to this temperature.", "The force constants were fitted to the forces in 78 randomly displaced supercells, without the long-range forces of Born charges, which need a gap.", "The forces are those of the antiferromagnetic state that was calculated, at 0 K. Heat that the spins carry is left out, and so is their scattering of phonons. That scattering would lower the lattice's part, above all where the spins are disordered.", "In r²SCAN the crystal has no gap, or one of under 0.1 eV. Heat that electrons carry, which is most of a good metal's, is left out, and so is their scattering of phonons. In our test, InAs, InSb and black phosphorus, whose calculated gaps are under 0.1 eV, came within 13% of their measured conductivities. Cu, TiC and θ-TaN came within 15% of the lattice's part in published calculations that have that scattering, but W was 4 times as high. Al was about 2 to 3.5 times as high as published even without it. TiN, HfN, TaC and NbC, which were checked for their high values, were 4 to 9 times as high as published lattice parts.", "The strongest bonds set the cubic forces' share, which says little of a loosely held atom.", "The carriers' medians are weighted by the heat that each mode carries, and that of the free path needn't be the product of the other two. These medians follow whichever modes still carry the heat, so more scattering can raise them.", "The carriers' speed along a direction is only its part that way, and the figures that name no direction are of the mean.", "Branches are counted from the lowest at each wavevector.", "The phonons' mesh has 405 wavevectors, and a listed mode's share of the heat is that of all its equivalent wavevectors together. The modes nearest Γ also stand for the longer waves that the mesh misses, so their shares, and those of the lowest frequencies, depend on the mesh. The four-phonon rates are sampled at random, so the lifetime and share of a mode that is scattered mostly that way can be far off.", "Tunnelling between branches is in the conductivity, and is left out of the shares of the heat and of the medians.", "The heat capacity and the diffusivity too are the vibrations' alone.", "The supercells' electrons are smeared by 0.2 eV, which weakens any anomaly that comes from the Fermi surface.", "Wavevectors q are in the reciprocal axes of the conventional cell.", "The values leave out spin–orbit coupling.", "The remaining notes are on the crystal's structure and ground state.", "The magnetic orders were compared without spin–orbit coupling, which is strong on Ir, and can change which is lowest.", "r²SCAN can choose the wrong magnetic order, or give one to a crystal that really has none."], "caution": "Some of these results are doubtful; see the notes after them.", "values": {"conductivity_W_per_m_K": 2.8, "conductivity_by_axis_W_per_m_K": {"a": 3.8, "b": 3.8, "c": 0.85}, "isotopically_pure_conductivity_W_per_m_K": 2.8, "conductivity_in_100_nm_grains_W_per_m_K": 2.3, "conductivity_by_axis_within_one_100_nm_grain_W_per_m_K": {"a": 3.1, "b": 3.1, "c": 0.76}, "frequency_below_which_heat_is_carried_in_100_nm_grains_cm-1": {"50%": 58, "90%": 167}, "percent_of_heat_by_the_lowest_three_branches_in_100_nm_grains": 44, "lattice_thermal_diffusivity_mm2_per_s": 0.95, "isochoric_heat_capacity_MJ_per_m3_K": 2.99, "heat_carriers": {"median_free_path_nm": 12, "median_speed_km_per_s": 2.3, "median_lifetime_ps": 5.5, "percent_of_heat_capacity_that_carries_half_the_heat": 1.3}, "heat_carriers_along_the_best_direction": {"median_speed_km_per_s": 2.0, "median_lifetime_ps": 5.4, "percent_of_heat_capacity_that_carries_half_the_heat": 0.82}, "heat_carriers_along_the_worst_direction": {"median_speed_km_per_s": 1.1, "median_lifetime_ps": 6.1, "percent_of_heat_capacity_that_carries_half_the_heat": 0.49}, "frequency_below_which_heat_is_carried_cm-1": {"50%": 53, "90%": 154}, "percent_of_heat_by_frequency_cm-1": {"0 to 25": 10, "25 to 50": 36, "50 to 75": 27, "75 to 100": 9, "100 to 125": 4, "125 to 150": 3, "150 to 175": 4, "175 to 200": 0, "200 to 225": 1, "225 to 250": 2, "over 250": 5}, "percent_of_heat_by_branch": {"1": 14, "2": 20, "3": 9, "4": 24, "5": 7, "6": 6, "7 to 54": 19}, "modes_that_carry_the_most_heat": [{"branch": 4, "at": "q = (1/9, 0, 0)", "equivalent_wavevectors": 6, "frequency_cm-1": 46, "speed_km_per_s": 5.4, "lifetime_ps": 17, "percent_of_heat": 9.8}, {"branch": 4, "at": "q = (1/9, 0, 1/5)", "equivalent_wavevectors": 12, "frequency_cm-1": 48, "speed_km_per_s": 5.1, "lifetime_ps": 9.1, "percent_of_heat": 7.7}, {"branch": 2, "at": "q = (1/9, 0, 0)", "equivalent_wavevectors": 6, "frequency_cm-1": 22, "speed_km_per_s": 2.5, "lifetime_ps": 35, "percent_of_heat": 4.6}, {"branch": 5, "at": "q = (1/9, 0, 2/5)", "equivalent_wavevectors": 12, "frequency_cm-1": 53, "speed_km_per_s": 4.1, "lifetime_ps": 6.9, "percent_of_heat": 3.0}, {"branch": 2, "at": "q = (1/9, 0, 1/5)", "equivalent_wavevectors": 12, "frequency_cm-1": 24, "speed_km_per_s": 2.4, "lifetime_ps": 12, "percent_of_heat": 2.2}, {"branch": 2, "at": "q = (2/9, −1/9, 1/5)", "equivalent_wavevectors": 6, "frequency_cm-1": 39, "speed_km_per_s": 2.4, "lifetime_ps": 24, "percent_of_heat": 1.9}, {"branch": 2, "at": "q = (1/9, 1/9, 0)", "equivalent_wavevectors": 6, "frequency_cm-1": 38, "speed_km_per_s": 2.5, "lifetime_ps": 19, "percent_of_heat": 1.8}, {"branch": 1, "at": "q = (1/9, 0, 1/5)", "equivalent_wavevectors": 12, "frequency_cm-1": 22, "speed_km_per_s": 2.2, "lifetime_ps": 10, "percent_of_heat": 1.6}], "heat_capacity_weighted_anharmonic_linewidth_percent_of_frequency": 4.3, "cubic_forces_at_classical_thermal_displacements_percent_of_harmonic": 21, "four_phonon_percent_of_heat_carrying_phonons_scattering": 19, "tunnelling_percent_of_conductivity": 11}, "structure": {"cell": {"a": 5.224, "c": 9.811}, "sites": [["Ag", "2b", 0, 0, 0], ["Ir", "2c", "1/3", "2/3", 0.25], ["Te", "2d", "2/3", "1/3", 0.25], ["O", "12i", -0.0008, 0.3734, 0.1404]], "relaxed_in": "r²SCAN", "starting_structure": "a calculated one from the Alexandria database"}, "ground_state": {"method": "r²SCAN", "program": "dft", "energy_above_hull_meV_per_atom": 22, "magnetic_order": "antiferromagnetic", "kind_of_order_is_decided_in_this_method": false}, "notes_on_the_results": {"notes": ["The conductivity would be 23% higher without four-phonon scattering, and unchanged in the relaxation-time approximation.", "Our own correction for the longest sound waves, which phono3py's mesh samples poorly, gives 11% of the conductivity.", "The grains' walls are taken to scatter every phonon. The conductivity in grains includes 0.32 W/(m K) of tunnelling, which was calculated again with the walls' scattering added to the modes' widths. The values by axis within one grain include tunnelling.", "Tunnelling isn't calculated again for the mean values without four-phonon scattering and with one isotope of each element, but is held at 0.32 W/(m K).", "By the fitted force constants, the lowest optical mode at Γ is 34 cm⁻¹, moving the atoms mostly perpendicular to c, with 46% of its kinetic energy on Ir, 30% on Te and 24% on O; and the lowest mode of the waves that double the cell, at A, is 22 cm⁻¹, moving the atoms mostly perpendicular to c, with 40% of its kinetic energy on Ir, 26% on Te, 20% on O and 14% on Ag. Under 40 cm⁻¹ the fit can be off by tens of cm⁻¹, and can hide a weak instability. A mode can be low because its atoms are heavy, so these shares needn't show which atom is held most loosely.", "At 600 K its phonons are strongly damped. Heat then also shifts their frequencies, which is left out, and can change the value by a third or more.", "A separate calculation of its harmonic spectrum, by frozen waves, found no imaginary mode at its own wavevectors.", "The remaining notes are on the crystal's structure and ground state.", "The magnetic order is undecided, since the states that were compared may fill their orbitals differently.", "Without a U, the gap in r²SCAN of a compound with moments on an open d shell can be several times too narrow."]}, "run_times": {"this_property": ["Drawing of randomly displaced supercells: 3 s on 4 vCPUs (AMD EPYC).", "r²SCAN single point, 82 runs (spin-polarised): from 31 s (54 atoms, 3×3×3 k-mesh) to 3.0 min (90 atoms, 36 k-points) on 16 vCPUs (AMD EPYC), summing to 2.2 h.", "phono3py and FourPhonon, phonon Boltzmann transport with three-phonon scattering and randomly sampled four-phonon processes, after a fit of force constants to given forces (18 atoms, 405 three-phonon q-points): 3.4 min on 16 vCPUs (AMD EPYC).", "Together these used 36 vCPU-hours."]}}